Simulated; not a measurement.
{"formula": "LaNi5", "space_group": "P6/mmm", "property": "relaxed structure and ground state", "method": {"name": "r²SCAN", "program": "dft", "in_general": "The crystal is relaxed with density functional theory in a plane-wave PAW code, using r²SCAN, a meta-GGA functional, with spin. DFT starts from a learned potential's guess (PET-MAD or PET-OMat) where that lies near the starting structure, and from the starting structure too where the guess goes far. A few collinear magnetic orders are tried wherever a moment survives, and the relaxation keeps the starting symmetry unless such an order lowers it. All this is at 0 K, for perfectly ordered crystals, without zero-point energy, spin–orbit coupling, a Hubbard U or long-range dispersion forces.", "caveats": ["In our tests r²SCAN made most magnetic metals' net moments too large, a few by over half. A weak moment can be several times too large, and even a large one may not be real."]}, "notes": ["In our tests r²SCAN made most magnetic metals' net moments too large, a few by over half. A weak moment can be several times too large, and even a large one may not be real."], "structure": {"cell": {"a": 4.96, "c": 3.938}, "sites": [["La", "1a", 0, 0, 0], ["Ni", "2c", "1/3", "2/3", 0], ["Ni", "3g", 0.5, 0, 0.5]], "relaxed_in": "r²SCAN", "starting_structure": "a measured one from the Crystallography Open Database", "before_relaxation": {"space_group": "P6/mmm", "cell": {"a": 5.013, "c": 3.987}, "sites": [["La", "1a", 0, 0, 0], ["Ni", "2c", "1/3", "2/3", 0], ["Ni", "3g", 0.5, 0, 0.5]]}}, "values": {"volume_Å3_per_atom": 13.99, "density_g_per_cm3": 8.56, "formation_energy_eV_per_atom": -0.235, "cohesive_energy_eV_per_atom": 4.77, "band_gap_eV": 0.0, "magnetic_order": "ferromagnetic", "net_spin_moment_μB_per_formula_unit": 1.78, "largest_atomic_spin_moment_μB": 0.49}, "measured": ["Measured at an unlisted temperature: a = 5.013 Å and c = 3.987 Å (Kisi et al., Journal of Alloys and Compounds, 1992; COD 1000025). The relaxed volume is 3.3% smaller."], "notes_on_the_results": {"notes": ["Relaxed LaNi₅: space group P6/mmm, 6 atoms in the primitive cell, 13.99 Å³ per atom, 8.56 g/cm³", "Neighbours: La has 18 Ni (6 at 2.86 and 12 at 3.17 Å) and 2 La at 3.94 Å. Ni1 has 9 Ni (6 at 2.43 and 3 at 2.86 Å) and 3 La at 2.86 Å. Ni2 has 8 Ni (4 at 2.43 and 4 at 2.48 Å) and 4 La at 3.17 Å [icosahedron].", "Formation energy: −0.235 eV per atom, from double hcp La (space group P6_3/mmc) and ferromagnetic fcc Ni (space group Fm-3m).", "Magnetism: ferromagnetic, with a net moment of 1.78 μB per formula unit (μ₀M = 0.247 T). The moments within atomic spheres, whose radii are about 0.4 of each atom's shortest bond and so grow with it, are La −0.08, Ni1 0.39, Ni2 0.49 μB.", "This is the lowest state found from 11 collinear starts. On the structure relaxed from parallel spins, rougher runs with fewer k-points give the states these energies in meV per Ni, by the share of pairs that are opposed: parallel, 0; 1/3 of Ni1–Ni1 at 2.86 Å and none of Ni2–Ni2 at 3.94 Å (0.3 μB on only 4/5 of the Ni), +26; all of Ni2–Ni2 at 3.94 Å (0.3 μB on only 3/5 of the Ni), +27. With each relaxed and with the full k-points, the best other state lies 25 meV per Ni higher. The list leaves out the state without moments, which lies at +29.", "Band gap (r²SCAN): none, so it is a metal. The density of states at the Fermi level, averaged over about 0.1 eV, is 0.70 per eV per atom. Its spin polarisation is 56%, in favour of the minority spin."]}, "run_times": {"this_calculation": ["r²SCAN single point, 10 runs: from 4 s (6 atoms, 150 k-points, spin-polarised) to 51 s (12 atoms, 216 k-points, spin-polarised, light settings) on 4 vCPUs, summing to 3.1 min.", "r²SCAN single point (12 atoms, 240 k-points, spin-polarised, light settings): 25 s on 16 vCPUs (Intel Xeon).", "r²SCAN relaxation (6 atoms, 640 k-points, spin-polarised, 4 steps): 18 s on 4 vCPUs (Intel Xeon 6975P-C).", "r²SCAN single point, 4 runs (6 atoms, 441 k-points, spin-polarised, light settings): 22 to 56 s each on 4 vCPUs (AMD EPYC), summing to 2.3 min.", "r²SCAN single point, 2 runs (12 atoms, spin-polarised): 14 s (245 k-points, light settings) and 39 s (504 k-points) on 16 vCPUs.", "r²SCAN relaxation (12 atoms, 504 k-points, spin-polarised, 5 steps): 7.2 min on 16 vCPUs (Intel Xeon).", "r²SCAN single point with band energies (6 atoms, 1,300 k-points, bands at 213 k-points, spin-polarised): 24 s on 4 vCPUs (Intel Xeon 6975P-C).", "Together these used 2.7 vCPU-hours."]}}